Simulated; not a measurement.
{"formula": "La4PtSe2S", "space_group": "P2/m", "property": "Bader charges", "method": {"name": "r²SCAN+rVV10, with Bader's analysis of the density", "program": "our DFT code", "known_error": "In our tests on over 100 crystals, our DFT code's and VASP's mean charges of an element differed by 0.01 e in the median, and by about 0.3 e at most, in perchlorates, where our DFT code's match a calculation with all the electrons."}, "notes": ["Sites are numbered by element in the order of the structure's list, and are given only where an element's atoms differ by 0.05 e or more.", "A Bader charge is not an oxidation state: in a salt it's usually smaller, and in an alloy it also counts how the atoms share the space.", "Our own script averages the atoms' charges, and gives any maximum of the density on a bond between two like atoms of a non-metal or metalloid to those atoms.", "Electrons between the atoms, as in an electride, count as an atom's unless the density has a maximum there.", "The values leave out spin–orbit coupling."], "values": {"mean_charges_e": {"La": 1.59, "Pt": -1.96, "Se": -1.44, "S": -1.53}, "charges_of_unlike_sites_e": {"La1": 1.63, "La2": 1.55}, "mean_basin_volumes_Å3": {"La": 22.8, "Pt": 34.8, "Se": 32.9, "S": 28.8}}, "structure": {"cell": {"a": 7.452, "b": 4.182, "c": 7.525, "beta": 109.99}, "sites": [["La", "2m", 0.2594, 0, 0.757], ["La", "2n", 0.2371, 0.5, 0.2313], ["Pt", "1a", 0, 0, 0], ["Se", "1f", 0, 0.5, 0.5], ["Se", "1g", 0.5, 0, 0.5], ["S", "1e", 0.5, 0.5, 0]], "relaxed_in": "r²SCAN+rVV10", "starting_structure": "a calculated one from the Alexandria database"}, "ground_state": {"method": "r²SCAN+rVV10", "program": "our DFT code", "energy_above_hull_meV_per_atom": 33, "magnetic_order": "none"}, "run_times": {"this_property": ["Our DFT code, r²SCAN+rVV10 single point with Bader charges (8 atoms, 384 k-points): 18 s on 16 vCPUs (AMD EPYC)."]}}